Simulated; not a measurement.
{"formula": "K2CdCrCl6", "space_group": "P2_1/c", "property": "magnetic ground state among collinear orders", "method": {"name": "r²SCAN+U+rVV10 (U = 1 eV on Cr)", "program": "dft", "known_error": "On oxides and halides with a U in our tests, it told rightly whether a magnet has a net moment or is an antiferromagnet in 158 of 184, missed measured ordered moments by 0.3 μB on average, and gave an order to 10 of 11 that really have none. Its competing phases and elements may have used any of our builds. Put on one zero, their energies agreed within 0.13 meV per atom in nine of ten, but about one magnetic run in fifty ended in another state."}, "notes": ["The moments are spins alone, and a site's is that within a sphere whose radius is about 0.4 of its atom's shortest bond.", "In our tests on five chlorides and bromides, the gap in r²SCAN with a U was up to 1.5 eV too narrow."], "caution": "Some of these results are doubtful; see the notes after them.", "values": {"magnetic_order": "ferromagnetic", "kind_of_order_is_decided_in_this_method": true, "net_moment_μB_per_formula_unit": 4.0, "magnetisation_T": 0.19, "site_moments_μB": {"Cr": 3.46}, "list_of_orders": [{"order": "parallel spins", "energy_meV_per_magnetic_atom": 0}, {"order": "spins opposed in none of the Cr–Cr pairs at 6.85 Å, 1/4 at 7.04 Å and half at 7.37 Å", "energy_meV_per_magnetic_atom": 1.1}, {"order": "spins opposed in all of the Cr–Cr pairs at 6.85 Å, none at 7.04 Å and none at 7.37 Å", "energy_meV_per_magnetic_atom": 1.9}, {"order": "spins opposed in none of the Cr–Cr pairs at 6.85 Å, half at 7.04 Å and none at 7.37 Å", "energy_meV_per_magnetic_atom": 2.2}]}, "structure": {"cell": {"a": 6.853, "b": 7.368, "c": 11.993, "beta": 124.27}, "sites": [["K", "4e", 0.2236, 0.0792, 0.7489], ["Cd", "2a", 0, 0, 0], ["Cr", "2d", 0.5, 0, 0.5], ["Cl", "4e", 0.1707, 0.1839, 0.4607], ["Cl", "4e", 0.257, 0.6878, 0.4587], ["Cl", "4e", 0.3449, 0.0063, 0.2628]], "relaxed_in": "r²SCAN+U+rVV10 (U = 1 eV on Cr)", "starting_structure": "a calculated one from the Alexandria database"}, "ground_state": {"method": "r²SCAN+U+rVV10", "program": "dft", "energy_above_hull_meV_per_atom": 25}, "notes_on_the_results": {"notes": ["By their coarse meshes of k-points, the list's energies can be several meV off.", "This is the lowest state found from nine collinear starts. The list's distances and energies, per Cr, are from rougher runs with fewer k-points, on the structure relaxed from parallel spins. With the full k-points, and relaxed only where that promised a gain, the best other state of short period (spins opposed in all of the pairs at 6.85 Å, none at 7.04 Å and none at 7.37 Å) lies 2.1 meV per Cr higher. An order that turns over less often, as with two layers up and two down, or unevenly, as with one spin in four, lies closer to parallel spins, at +1.1 meV per Cr with the full k-points, but isn't counted as the best other state. The list leaves out further states, from +2.3 up.", "The electrons with a U may settle in several states, and this is the lowest that a search found in this cell."]}}